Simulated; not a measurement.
{"material": "amorphous Ti₀.₆Sc₀.₄O₁.₈ on monolayer WS₂", "family": "amorphous insulators on monolayer channels", "design": {"channel": "WS2", "host": "Ti", "guest": "Sc", "share": 0.4, "nitrogen": 0}, "what": "one periodic stack of amorphous Ti₀.₆Sc₀.₄O₁.₈ and monolayer WS₂, with two interfaces", "formula": "Sc16Ti24W12H8O76S24", "method": "A stack is periodic, with one perfect trigonal prismatic sheet of 12 formula units between the two faces of a film of the insulator. The film was melted and quenched alone by the learned potential PET-MAD, with every mass set to 25 u, and four hydrogens on each face, which extra anions balance (two H₂O in an oxide). Restraints kept it within 21 Å, the anions apart, and each hydrogen on an anion near its face. That potential, with D3's dispersion, laid the sheet on the film and set the stack's height. Then r²SCAN+rVV10 relaxed its atoms for up to about eight steps at Γ, and r²SCAN at one other k-point lined up the sheet and the film's middle by the potentials at their atoms. The insulator's edges are medians over 6 cells of the glass alone, which PET-MAD quenched and r²SCAN relaxed. They are from PBE0 with 1/ε∞ of exact exchange, in one snapshot of PET-MAD's zero-point and 300 K vibrations. The sheet is cut from the 2H crystal, as r²SCAN+rVV10 relaxes that. Its edges are the free sheet's in HSE06, each moved as spin–orbit coupling moves r²SCAN's. The code is our DFT code, but for the crystal, the spin–orbit shifts and the glass's ε∞, which are VASP's.", "check_against_measurements": {"summary": "This method failed its check, against 20 barriers for holes by photoemission on MoS₂ and WS₂ of one or more layers. A change of insulator was 1.31 eV off (root mean square), where 0.5 was allowed and predicting no change gives 1.28. The values were 1.0 eV off, and the worst, one each of TiO₂ and ZnO, 2.5 eV. Three changes of channel on silica were 0.95 eV off, against 0.57. Six conduction edges by internal photoemission were from 0.4 eV too low to 1.4 eV too high. These figures are from before hydrogen was tethered to the anions in the melt. The channel's gap, which the barrier for electrons subtracts, is unchecked, as are the density, the permittivity and the bonds.", "properties": {}}, "caveats": ["The barriers rest on the dipoles of the film's faces, which the potential and the assumed amount of hydrogen set, and the standard errors leave that out. The potential feels no long-range field, and nothing keeps a film unpolarised. So a stack's barriers are for the film's middle, between faces whose own can differ by 2 eV. An insulator that is grown on a sheet may meet it quite differently, and its screening of the sheet's gap isn't included.", "A stack has a gap if r²SCAN gives it over 0.3 eV at its one k-point. The others are averaged in, and the mean is unsound if they are the majority.", "By our own rule, a cell is partly crystallised if its cations' strongest Bragg peak is over half a perfect crystal's. Glassy ones have 0.15 to 0.4 of it, and some lie between.", "The hybrid's gaps of these glasses can miss those of real films by about 2 eV either way. Silica's is 9.9 eV against a measured 8.9 (Afanas'ev and Stesmans, 2000).", "The quick quench leaves defects in some films, such as molecules of water, or silicon with under four anions."], "this_stack": {"electron_barrier_ev": 0.598, "hole_barrier_ev": 2.26, "r2scan_gap_at_one_k_point_ev": 2.048}, "mean_of_all_stacks": {"electron_barrier_ev": 0.622, "hole_barrier_ev": 2.236, "percent_with_a_gap": 100.0}, "partly_crystallised": false, "strongest_bragg_peak_of_the_cations": 0.366, "closest_pair_across_without_hydrogen": {"atoms": "S–Sc", "angstrom": 2.97}, "hydrogens_on_no_anion": 0, "oxygens_with_two_or_more_hydrogens": 2, "quench_ps": 14.4, "structure_from_learned_potential": {"lattice_angstrom": [[10.97, 0.0, 0.0], [-5.485, 9.5, 0.0], [0.0, 0.0, 21.954]], "sites_fractional": [["W", 0.1723, 0.6496, 0.0655], ["S", 0.8399, 0.3162, 0.9938], ["S", 0.8395, 0.3163, 0.1358], ["W", 0.3394, 0.9837, 0.066], ["S", 0.0066, 0.6513, 0.9946], ["S", 0.0067, 0.6502, 0.137], ["W", 0.1733, 0.1505, 0.0676], ["S", 0.8396, 0.817, 0.995], ["S", 0.8398, 0.8177, 0.1375], ["W", 0.3402, 0.4839, 0.0675], ["S", 0.0081, 0.1499, 0.9957], ["S", 0.0044, 0.1499, 0.1372], ["W", 0.5064, 0.816, 0.0657], ["S", 0.1743, 0.4833, 0.9955], ["S", 0.1719, 0.4838, 0.1375], ["W", 0.5075, 0.3175, 0.0673], ["S", 0.1734, 0.9855, 0.9955], ["S", 0.1735, 0.9833, 0.138], ["W", 0.6736, 0.6504, 0.0667], ["S", 0.3405, 0.3175, 0.9973], ["S", 0.3408, 0.3176, 0.1393], ["W", 0.8394, 0.9834, 0.066], ["S", 0.5063, 0.6486, 0.9953], ["S", 0.5074, 0.6516, 0.1379], ["W", 0.6719, 0.1492, 0.0653], ["S", 0.3396, 0.8171, 0.9945], ["S", 0.3399, 0.8155, 0.1354], ["W", 0.8406, 0.4842, 0.0656], ["S", 0.505, 0.1513, 0.9952], ["S", 0.5072, 0.1495, 0.1372], ["W", 0.0067, 0.8175, 0.0664], ["S", 0.6735, 0.484, 0.9958], ["S", 0.6757, 0.4841, 0.1374], ["W", 0.0071, 0.3165, 0.0657], ["S", 0.6718, 0.9819, 0.9949], ["S", 0.6725, 0.9838, 0.1368], ["O", 0.1133, 0.6231, 0.7915], ["Sc", 0.4253, 0.3751, 0.4431], ["O", 0.4257, 0.8343, 0.6795], ["O", 0.7989, 0.8515, 0.5783], ["O", 0.6171, 0.4269, 0.4912], ["Ti", 0.3365, 0.3653, 0.6773], ["O", 0.5945, 0.4126, 0.7528], ["Ti", 0.5427, 0.0369, 0.787], ["O", 0.2532, 0.9169, 0.3822], ["O", 0.0862, 0.3248, 0.4806], ["Sc", 0.2109, 0.4437, 0.3865], ["O", 0.4926, 0.3826, 0.6273], ["O", 0.9765, 0.8822, 0.6807], ["Ti", 0.6708, 0.8864, 0.5271], ["Ti", 0.0368, 0.4702, 0.5047], ["Sc", 0.6577, 0.3825, 0.6709], ["O", 0.0726, 0.0905, 0.4816], ["Sc", 0.6199, 0.6381, 0.617], ["O", 0.5184, 0.1199, 0.7194], ["Ti", 0.3668, 0.0221, 0.314], ["Ti", 0.8518, 0.8138, 0.4007], ["O", 0.8261, 0.0737, 0.8782], ["Ti", 0.6059, 0.904, 0.3709], ["Ti", 0.2866, 0.0541, 0.7603], ["O", 0.0515, 0.0757, 0.5911], ["Sc", 0.4971, 0.0276, 0.6348], ["O", 0.3954, 0.5436, 0.4342], ["O", 0.768, 0.052, 0.371], ["O", 0.204, 0.352, 0.6195], ["O", 0.0295, 0.855, 0.4521], ["O", 0.8202, 0.0904, 0.5052], ["Ti", 0.1488, 0.2454, 0.5409], ["O", 0.9729, 0.9917, 0.3699], ["O", 0.5809, 0.8767, 0.7881], ["O", 0.6176, 0.5477, 0.266], ["O", 0.1178, 0.6327, 0.6661], ["O", 0.2395, 0.271, 0.3886], ["O", 0.9185, 0.6731, 0.7504], ["O", 0.622, 0.9866, 0.5792], ["Sc", 0.1736, 0.0508, 0.4068], ["O", 0.182, 0.1943, 0.883], ["Sc", 0.9691, 0.7005, 0.6522], ["O", 0.5076, 0.007, 0.3586], ["O", 0.4924, 0.2325, 0.2852], ["O", 0.8438, 0.3389, 0.4802], ["O", 0.0777, 0.3862, 0.7074], ["Sc", 0.8654, 0.98, 0.6553], ["O", 0.973, 0.3616, 0.8078], ["O", 0.3263, 0.3016, 0.5272], ["O", 0.5204, 0.4308, 0.3609], ["O", 0.2304, 0.4507, 0.865], ["O", 0.5, 0.7677, 0.3027], ["O", 0.8389, 0.1489, 0.6559], ["O", 0.4485, 0.5743, 0.6729], ["Sc", 0.4859, 0.2434, 0.546], ["Ti", 0.8896, 0.2579, 0.7211], ["Sc", 0.18, 0.0058, 0.6306], ["O", 0.2872, 0.386, 0.7542], ["O", 0.3331, 0.646, 0.7609], ["Ti", 0.5053, 0.745, 0.7161], ["O", 0.8155, 0.6295, 0.4044], ["O", 0.335, 0.485, 0.3073], ["O", 0.0464, 0.8333, 0.5749], ["O", 0.1076, 0.213, 0.2695], ["O", 0.6443, 0.2408, 0.6055], ["Ti", 0.9458, 0.8595, 0.7671], ["O", 0.3198, 0.8878, 0.2571], ["Ti", 0.6453, 0.4012, 0.3026], ["Sc", 0.3639, 0.6761, 0.4918], ["O", 0.8082, 0.8192, 0.8232], ["Ti", 0.7756, 0.967, 0.8117], ["O", 0.1168, 0.9634, 0.8001], ["Ti", 0.1879, 0.4661, 0.7877], ["Ti", 0.9092, 0.4205, 0.334], ["O", 0.5885, 0.1475, 0.4991], ["O", 0.5511, 0.8674, 0.4535], ["Ti", 0.5728, 0.3421, 0.8256], ["Ti", 0.7814, 0.4793, 0.4521], ["O", 0.7856, 0.4306, 0.8433], ["Sc", 0.1204, 0.732, 0.4291], ["O", 0.2726, 0.1641, 0.6949], ["Ti", 0.1163, 0.477, 0.629], ["O", 0.029, 0.5935, 0.3508], ["O", 0.3758, 0.1553, 0.4503], ["O", 0.5926, 0.1641, 0.8496], ["O", 0.0013, 0.3192, 0.3555], ["O", 0.6803, 0.8012, 0.6828], ["Ti", 0.9698, 0.9135, 0.5264], ["Sc", 0.3253, 0.2881, 0.3041], ["O", 0.8364, 0.396, 0.7144], ["O", 0.1697, 0.5711, 0.4404], ["Sc", 0.429, 0.9992, 0.4476], ["O", 0.2077, 0.5649, 0.5567], ["Ti", 0.5294, 0.5978, 0.3213], ["Ti", 0.7447, 0.1931, 0.5411], ["O", 0.7681, 0.5776, 0.6331], ["O", 0.964, 0.5915, 0.4912], ["O", 0.7507, 0.133, 0.777], ["O", 0.8016, 0.8571, 0.471], ["O", 0.2178, 0.8943, 0.6946], ["O", 0.3844, 0.1885, 0.814], ["O", 0.7402, 0.3749, 0.3763], ["Ti", 0.2436, 0.7548, 0.7351], ["Sc", 0.9402, 0.1426, 0.4235], ["O", 0.9116, 0.0246, 0.7501], ["Ti", 0.917, 0.5149, 0.7836], ["O", 0.6735, 0.7594, 0.3639], ["O", 0.9578, 0.3824, 0.5855], ["O", 0.361, 0.0592, 0.588], ["O", 0.2953, 0.8185, 0.485], ["O", 0.8041, 0.4141, 0.2668], ["O", 0.5324, 0.7046, 0.5487], ["O", 0.2356, 0.0801, 0.3121], ["O", 0.5264, 0.4421, 0.8762], ["Sc", 0.8069, 0.2425, 0.8613], ["O", 0.3459, 0.913, 0.7915], ["H", 0.0575, 0.1148, 0.2824], ["H", 0.0591, 0.2542, 0.292], ["H", 0.4207, 0.764, 0.2819], ["H", 0.2289, 0.8429, 0.2376], ["H", 0.2606, 0.196, 0.861], ["H", 0.209, 0.3546, 0.8773], ["H", 0.472, 0.4851, 0.8638], ["H", 0.0997, 0.1163, 0.865]]}, "structure_after_r2scan": {"lattice_angstrom": [[10.97, 0.0, 0.0], [-5.485, 9.5, 0.0], [0.0, 0.0, 21.954]], "sites_fractional": [["W", 0.147, 0.5828, 0.0681], ["S", 0.8147, 0.252, 0.9968], ["S", 0.8136, 0.2493, 0.1396], ["W", 0.3142, 0.9165, 0.0685], ["S", 0.9807, 0.5837, 0.9967], ["S", 0.9817, 0.5844, 0.14], ["W", 0.1477, 0.0837, 0.0697], ["S", 0.8134, 0.7494, 0.9967], ["S", 0.814, 0.7498, 0.1401], ["W", 0.3142, 0.4169, 0.0692], ["S", 0.9815, 0.0819, 0.9979], ["S", 0.979, 0.082, 0.1403], ["W", 0.4805, 0.7498, 0.0683], ["S", 0.1472, 0.4154, 0.9975], ["S", 0.1464, 0.4166, 0.1403], ["W", 0.4818, 0.2502, 0.0695], ["S", 0.1476, 0.9181, 0.9973], ["S", 0.147, 0.9156, 0.1402], ["W", 0.6472, 0.5833, 0.0687], ["S", 0.3157, 0.2501, 0.9987], ["S", 0.3154, 0.2513, 0.1416], ["W", 0.8135, 0.916, 0.0684], ["S", 0.4801, 0.5829, 0.9973], ["S", 0.481, 0.5843, 0.1402], ["W", 0.6469, 0.0827, 0.0678], ["S", 0.3138, 0.7499, 0.9965], ["S", 0.3135, 0.7483, 0.1393], ["W", 0.8147, 0.4178, 0.069], ["S", 0.4798, 0.0835, 0.997], ["S", 0.4818, 0.0826, 0.14], ["W", 0.9804, 0.7501, 0.0683], ["S", 0.6476, 0.4162, 0.9977], ["S", 0.6484, 0.4176, 0.1405], ["W", 0.9809, 0.2491, 0.0686], ["S", 0.647, 0.9157, 0.9966], ["S", 0.647, 0.9168, 0.1398], ["O", 0.122, 0.6422, 0.7894], ["Sc", 0.434, 0.3922, 0.4415], ["O", 0.4324, 0.8554, 0.6774], ["O", 0.8081, 0.8721, 0.5766], ["O", 0.6266, 0.4459, 0.4899], ["Ti", 0.343, 0.3846, 0.6778], ["O", 0.6012, 0.4318, 0.7539], ["Ti", 0.55, 0.0604, 0.7867], ["O", 0.2648, 0.9358, 0.3816], ["O", 0.0959, 0.344, 0.4794], ["Sc", 0.2213, 0.4632, 0.3833], ["O", 0.5013, 0.4023, 0.6269], ["O", 0.9818, 0.9027, 0.6802], ["Ti", 0.6815, 0.9071, 0.5252], ["Ti", 0.0472, 0.4896, 0.5032], ["Sc", 0.6637, 0.4007, 0.6718], ["O", 0.0843, 0.111, 0.4809], ["Sc", 0.6273, 0.6567, 0.616], ["O", 0.5287, 0.1427, 0.7179], ["Ti", 0.377, 0.0377, 0.3116], ["Ti", 0.8617, 0.8338, 0.3989], ["O", 0.8358, 0.0937, 0.8776], ["Ti", 0.6149, 0.9227, 0.3694], ["Ti", 0.2915, 0.0739, 0.7608], ["O", 0.0592, 0.0952, 0.5902], ["Sc", 0.51, 0.0501, 0.6338], ["O", 0.4096, 0.5656, 0.4287], ["O", 0.778, 0.0704, 0.3699], ["O", 0.2107, 0.3697, 0.6196], ["O", 0.0392, 0.8746, 0.4504], ["O", 0.8314, 0.112, 0.5043], ["Ti", 0.1573, 0.2653, 0.5401], ["O", 0.9842, 0.0122, 0.3685], ["O", 0.5875, 0.9009, 0.7856], ["O", 0.6297, 0.5658, 0.2675], ["O", 0.1267, 0.6547, 0.664], ["O", 0.2477, 0.2895, 0.3872], ["O", 0.9272, 0.6943, 0.7504], ["O", 0.6344, 0.0075, 0.5784], ["Sc", 0.1844, 0.0699, 0.4055], ["O", 0.1599, 0.216, 0.8835], ["Sc", 0.977, 0.722, 0.652], ["O", 0.5184, 0.0279, 0.3574], ["O", 0.5004, 0.2473, 0.2821], ["O", 0.8542, 0.3583, 0.4784], ["O", 0.0866, 0.4118, 0.7068], ["Sc", 0.8721, 0.0004, 0.6541], ["O", 0.9835, 0.3827, 0.8085], ["O", 0.336, 0.3243, 0.5266], ["O", 0.5268, 0.4419, 0.3592], ["O", 0.2489, 0.4832, 0.8642], ["O", 0.5032, 0.7807, 0.3045], ["O", 0.8486, 0.1718, 0.6568], ["O", 0.4557, 0.595, 0.6714], ["Sc", 0.4956, 0.2661, 0.5463], ["Ti", 0.8998, 0.281, 0.722], ["Sc", 0.1891, 0.0272, 0.63], ["O", 0.293, 0.4075, 0.7533], ["O", 0.342, 0.6688, 0.7591], ["Ti", 0.5127, 0.7662, 0.7142], ["O", 0.8225, 0.6484, 0.4038], ["O", 0.3444, 0.4996, 0.3048], ["O", 0.0538, 0.8533, 0.5743], ["O", 0.1133, 0.2245, 0.2694], ["O", 0.6553, 0.263, 0.6046], ["Ti", 0.9515, 0.8803, 0.7667], ["O", 0.3301, 0.8975, 0.2572], ["Ti", 0.6536, 0.4163, 0.3001], ["Sc", 0.3745, 0.6954, 0.4893], ["O", 0.8109, 0.837, 0.8218], ["Ti", 0.7808, 0.9858, 0.811], ["O", 0.1218, 0.9849, 0.8001], ["Ti", 0.1957, 0.4917, 0.7877], ["Ti", 0.9177, 0.4373, 0.3332], ["O", 0.5978, 0.1678, 0.4986], ["O", 0.5613, 0.8883, 0.4519], ["Ti", 0.5776, 0.3614, 0.8272], ["Ti", 0.7913, 0.4982, 0.4504], ["O", 0.7928, 0.449, 0.8439], ["Sc", 0.1312, 0.7519, 0.4279], ["O", 0.2794, 0.1842, 0.6945], ["Ti", 0.1264, 0.4987, 0.6277], ["O", 0.0361, 0.6109, 0.3507], ["O", 0.3844, 0.1748, 0.4503], ["O", 0.5988, 0.1843, 0.8506], ["O", 0.011, 0.3371, 0.3551], ["O", 0.6875, 0.8209, 0.6811], ["Ti", 0.9794, 0.9343, 0.5252], ["Sc", 0.3332, 0.3031, 0.3012], ["O", 0.8445, 0.4175, 0.7152], ["O", 0.1814, 0.5905, 0.439], ["Sc", 0.4394, 0.0193, 0.4462], ["O", 0.219, 0.5837, 0.555], ["Ti", 0.537, 0.6126, 0.3232], ["Ti", 0.7547, 0.2144, 0.5399], ["O", 0.7756, 0.5978, 0.6342], ["O", 0.9749, 0.6108, 0.4893], ["O", 0.7585, 0.1567, 0.7779], ["O", 0.8136, 0.8812, 0.4691], ["O", 0.2198, 0.9123, 0.6941], ["O", 0.3901, 0.2076, 0.8138], ["O", 0.7489, 0.3932, 0.375], ["Ti", 0.2519, 0.7763, 0.7332], ["Sc", 0.9504, 0.1617, 0.4218], ["O", 0.9163, 0.0435, 0.7497], ["Ti", 0.9235, 0.5361, 0.7842], ["O", 0.6837, 0.7802, 0.3629], ["O", 0.9677, 0.4043, 0.5841], ["O", 0.372, 0.0815, 0.5885], ["O", 0.3062, 0.8378, 0.484], ["O", 0.8136, 0.4285, 0.2658], ["O", 0.5432, 0.7244, 0.5463], ["O", 0.246, 0.0961, 0.3117], ["O", 0.5291, 0.4601, 0.8775], ["Sc", 0.8138, 0.2617, 0.8617], ["O", 0.3525, 0.9346, 0.7893], ["H", 0.0634, 0.1281, 0.2847], ["H", 0.0657, 0.2685, 0.2903], ["H", 0.426, 0.7798, 0.2826], ["H", 0.2394, 0.85, 0.2374], ["H", 0.2192, 0.1923, 0.8593], ["H", 0.2167, 0.3854, 0.8783], ["H", 0.4654, 0.4936, 0.8662], ["H", 0.0633, 0.1497, 0.8732]]}, "definitions": "The barrier for holes is the channel's valence edge less the insulator's, and that for electrons is the insulator's conduction edge less the channel's. By our own rule, the glass's valence edge passes over one filled level for every 20 anions, which in oxides usually puts it 0.2 to 0.7 eV under the highest, and with nitrogen can put it further. Its conduction edge passes over up to as many empty levels that are spread over fewer than ten atoms.", "run_times": ["r²SCAN and HSE06 on the channel in our DFT code, 2 runs (3 to 12 atoms): 22 to 28 s each on 16 vCPUs (AMD EPYC, Intel Xeon).", "melt, quench and vibrations of the glass with PET-MAD, 6 runs (112 atoms): 1,436 to 2,249 s each on 4 vCPUs (AMD EPYC, Intel Xeon).", "r²SCAN relaxation of the glass in our DFT code, 6 runs (112 atoms): 162 to 376 s each on 16 vCPUs (AMD EPYC, Intel Xeon).", "levels of the glass in our DFT code, once with HSE06 and twice with dielectric-dependent PBE0, 6 runs (112 atoms): 349 to 673 s each on 16 vCPUs (AMD EPYC, Intel Xeon).", "melt and quench of the film with PET-MAD, 16 runs (124 atoms): 1,989 to 2,573 s each on 4 vCPUs (AMD EPYC).", "relaxation of the sheet on the film with PET-MAD and D3, 16 runs (160 atoms): 402 to 742 s each on 4 vCPUs (AMD EPYC).", "r²SCAN+rVV10 relaxation of the stack in our DFT code, 16 runs (160 atoms): 51 to 169 s each on 16 vCPUs (AMD EPYC, Intel Xeon)."]}